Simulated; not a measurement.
{"material": "amorphous SiO₂/largely crystalline HfO₂ with an oxide layer of 75% Ti and 25% Tc", "family": "dipole layers between amorphous silica and largely crystalline hafnia", "design": {"dopant": "Tc", "codopant": "Ti", "share": 75}, "added_cations_1e14_per_cm2": {"Tc": 1.81, "Ti": 5.44}, "method": "Learned potentials made this structure. NEP89 quenched the two films, and PET-MAD relaxed them, and then, with every mass set to 25 u, melted the middle of the stack at 5000 K, held it at 3200 K for 4.5 ps, cooled it to 1400 K in 9 ps and then to 100 K, and relaxed it. r²SCAN at 500 eV (PAW, Γ point, dipole correction) then relaxed it for up to 12 steps, towards 0.12 eV/Å. Atoms tagged 0 stayed where the potentials put them, and those tagged 2 moved as one body. The undoped stacks' and crystalline oxides' values were calculated beforehand in the DFT code, with the same PAW files. A threshold shift is the vacuum step of a blank, which is the same stack with a layer of HfO₂, less this stack's. In trials with Tc alone, no chain of bonds joined the silica to the hafnia in 8 of 11 cells. The shift of such a cell is that of two separate faces with the oxide between them, and not of a bonded gate stack.", "check_against_measurements": "This method missed its check: for six elements, differences between mean shifts were 0.32 V off, where 0.25 was allowed and predicting no change gives 0.44. That supports a large change's direction, and not its size. The other quantities are unchecked. No measured shift was compared for Tc. Measured with Ti alone, in other stacks: about +0.25 V for 1 nm of its oxide (Maeng et al., Applied Physics Letters 96, 082905, 2010).", "limits": "There is no silicon channel, gate metal or fixed charge, and the layer was put at the interface by hand. The potentials have no explicit long-range electrostatics. PET-MAD's energies favour large dipoles more than r²SCAN's do, so it probably exaggerates differences between layers. The slab's free faces can set its gap. The melt's height is fixed by an assumed volume for each oxide, which the added thickness mostly repeats.", "note": "This is one small glass. Its step scatters from glass to glass by 0.6 to 1.2 V, depending on the layer, so only the mean of many is a prediction. A state's shares are as the DFT code divides it among the atoms, and another division would give other shares.", "zero_of_the_shifts": "The blank only adds HfO₂ to HfO₂, which should shift nothing, yet its vacuum step lies 0.26 ± 0.05 V from that of the stack with no layer, for an unknown cause. So the zero of these shifts is unsure by about that much, and those from the blank were mostly more negative than the measured ones.", "threshold_shift_of_all_cells_V": {"mean": -0.349, "standard_error": 0.079, "cells": 114, "mean_from_the_stack_with_no_layer": -0.101}, "r2SCAN": {"vacuum_step_hafnia_less_silica_eV": -0.765, "slab_gap_eV": 1.385, "highest_filled_state_shares": {"Si": 0.0, "O": 0.95, "Hf": 0.05, "Tc": 0.0, "Ti": 0.0}, "lowest_empty_state_shares": {"Si": 0.01, "O": 0.5, "Hf": 0.01, "Tc": 0.48, "Ti": 0.0}, "threshold_shift_V": -0.835, "largest_force_left_eV_per_angstrom": 0.595, "dopants": {"Tc": {"effective_coordination_number": 3.93, "oxygen_bond_angstrom": 1.713, "share_of_its_oxygens_on_Si": 0.12, "share_of_its_oxygens_on_Hf": 0.38}, "Ti": {"effective_coordination_number": 4.37, "oxygen_bond_angstrom": 1.858, "share_of_its_oxygens_on_Si": 0.25, "share_of_its_oxygens_on_Hf": 0.45}}, "Si_O_Si_bridges": 45, "oxygens_on_one_Si": 6, "O_O_bonds": 0}, "structure_from_the_learned_potentials": {"cell_angstrom": [10.5, 10.5, 30.0], "elements": "Si Si Si Si O Si O O O O O O O O Si O Si O O O O Si Si O Si O Si Si O Si O Si O O Si O O Si Si O Si O O O Si O Si O O O O O O O O Si O O O Si O O O O O O Si O O O Si O O O O Hf Hf Hf O O Hf O Hf O Hf O O Hf O O Hf Hf O O Hf Hf O O Hf Hf O O O O Hf O O Hf O Hf O O Hf O O O O O O O Hf O O O O Hf Hf O O O O O Hf Hf O O O O O O O O Hf Hf O O O O O O O Tc Ti O Ti O O O O O O Ti O Ti O O Ti Ti Tc O O", "tags": "101101010100101010011001100100000010100100011100110111110010110101011110122222222111122111122121111111221112212121212212111211212211122212122222111111111111111111111111111", "positions_angstrom": [[5.438, 10.476, 11.869], [0.029, 0.477, 6.352], [4.758, 2.722, 12.546], [1.298, 1.056, 9.959], [0.359, 4.674, 5.713], [9.282, 2.497, 11.1], [9.82, 3.483, 7.735], [8.724, 1.132, 11.786], [0.684, 6.24, 7.923], [6.833, 9.692, 11.89], [0.181, 1.954, 5.701], [3.672, 9.9, 8.004], [0.235, 7.509, 10.049], [10.15, 7.222, 5.724], [4.38, 3.954, 9.667], [7.643, 7.976, 5.802], [10.324, 6.138, 9.258], [6.54, 6.491, 7.6], [8.519, 3.264, 5.432], [4.885, 10.377, 10.324], [1.212, 8.338, 12.292], [5.299, 6.483, 8.612], [2.772, 0.63, 7.403], [3.352, 2.056, 13.117], [8.331, 10.072, 11.471], [7.267, 3.893, 7.654], [9.726, 9.904, 8.873], [1.814, 4.916, 10.952], [4.418, 3.445, 8.103], [9.18, 8.419, 6.228], [9.658, 9.838, 5.553], [4.358, 3.107, 6.533], [4.987, 6.878, 5.521], [2.139, 1.494, 8.631], [10.308, 4.807, 12.872], [1.559, 10.446, 6.56], [4.232, 9.877, 12.788], [0.732, 6.16, 6.292], [6.57, 6.749, 6.012], [5.158, 7.981, 9.245], [3.713, 6.039, 6.184], [9.44, 8.628, 7.847], [3.912, 6.239, 7.788], [4.892, 3.141, 10.968], [4.147, 9.239, 9.422], [2.437, 6.396, 11.011], [8.556, 4.02, 8.609], [9.779, 0.637, 7.797], [5.786, 1.448, 12.488], [9.914, 6.355, 12.58], [2.232, 6.563, 5.791], [0.216, 2.167, 10.411], [5.297, 5.31, 9.715], [9.221, 8.969, 12.211], [8.338, 3.112, 9.931], [10.234, 7.944, 12.93], [7.074, 5.351, 5.361], [8.817, 5.601, 8.932], [1.365, 4.484, 12.474], [9.993, 3.36, 6.124], [0.383, 4.936, 10.195], [2.186, 0.712, 11.237], [3.708, 4.437, 5.836], [0.581, 10.105, 9.698], [3.584, 1.677, 6.444], [5.182, 3.229, 16.379], [7.146, 3.866, 6.03], [2.8, 4.043, 10.058], [2.78, 8.733, 10.134], [8.467, 9.932, 9.861], [1.674, 7.814, 10.825], [5.812, 2.971, 5.799], [0.844, 2.829, 20.862], [0.792, 6.617, 24.586], [7.796, 6.617, 24.579], [4.295, 10.498, 23.108], [6.044, 2.663, 24.209], [7.795, 0.0, 23.11], [6.044, 4.133, 22.816], [9.547, 6.662, 22.623], [9.544, 2.662, 24.215], [4.111, 8.012, 20.284], [4.506, 9.424, 18.777], [7.736, 0.26, 20.952], [0.725, 9.46, 19.183], [6.046, 6.661, 22.623], [9.545, 4.134, 22.825], [4.447, 4.194, 19.378], [6.058, 5.458, 19.07], [1.466, 2.213, 18.593], [7.908, 9.425, 19.355], [7.795, 5.248, 23.106], [7.791, 3.81, 24.636], [0.806, 5.51, 20.941], [0.795, 5.25, 23.111], [7.835, 4.248, 19.4], [4.3, 5.567, 20.966], [9.529, 5.464, 19.13], [0.687, 4.145, 19.337], [2.591, 1.506, 20.447], [0.578, 4.584, 17.13], [6.224, 8.328, 19.025], [2.541, 1.414, 22.626], [2.544, 9.386, 22.825], [9.592, 1.659, 20.511], [0.842, 0.271, 20.902], [6.195, 2.939, 18.885], [0.793, 0.0, 23.112], [6.046, 1.41, 22.626], [6.016, 6.936, 20.493], [2.541, 6.664, 22.628], [6.114, 0.369, 18.839], [4.295, 5.249, 23.107], [9.907, 2.327, 16.075], [4.296, 6.615, 24.581], [7.839, 9.254, 17.143], [9.544, 9.385, 22.82], [4.295, 3.808, 24.634], [4.372, 0.303, 20.913], [6.045, 9.382, 22.819], [6.046, 1.599, 20.563], [9.55, 0.233, 19.08], [7.766, 5.519, 20.987], [0.794, 1.368, 24.586], [2.6, 2.497, 15.963], [9.592, 6.92, 20.525], [2.544, 2.662, 24.212], [9.457, 3.017, 18.971], [7.793, 9.059, 24.636], [0.791, 9.06, 24.637], [1.992, 8.01, 15.725], [1.891, 7.579, 18.512], [2.479, 6.787, 20.411], [2.543, 7.913, 24.213], [4.295, 9.057, 24.636], [0.795, 3.81, 24.639], [4.229, 8.042, 17.332], [7.795, 1.367, 24.585], [7.852, 8.018, 20.838], [4.294, 1.366, 24.581], [2.545, 4.135, 22.823], [9.544, 1.413, 22.629], [6.045, 7.911, 24.209], [9.544, 7.911, 24.209], [9.547, 8.244, 18.944], [0.863, 8.073, 20.745], [2.635, 10.389, 19.083], [1.587, 10.47, 14.261], [1.065, 10.261, 17.077], [3.826, 2.28, 18.5], [10.093, 4.673, 14.502], [9.805, 3.985, 16.144], [5.381, 1.742, 17.451], [7.792, 2.797, 20.833], [2.723, 0.386, 12.912], [9.376, 3.644, 12.257], [4.305, 2.874, 20.856], [10.2, 8.169, 14.507], [8.299, 4.423, 16.809], [3.362, 5.372, 16.061], [4.856, 3.888, 13.663], [0.833, 9.369, 15.436], [2.616, 5.054, 19.046], [3.853, 3.796, 15.329], [6.782, 9.542, 14.613], [4.222, 0.368, 17.031], [2.412, 1.304, 17.325], [2.849, 7.036, 16.951], [7.749, 10.274, 15.765], [9.337, 0.008, 15.169], [7.011, 1.274, 16.288]]}, "structure_after_r2SCAN": {"cell_angstrom": [10.5, 10.5, 30.0], "elements": "Si Si Si Si O Si O O O O O O O O Si O Si O O O O Si Si O Si O Si Si O Si O Si O O Si O O Si Si O Si O O O Si O Si O O O O O O O O Si O O O Si O O O O O O Si O O O Si O O O O Hf Hf Hf O O Hf O Hf O Hf O O Hf O O Hf Hf O O Hf Hf O O Hf Hf O O O O Hf O O Hf O Hf O O Hf O O O O O O O Hf O O O O Hf Hf O O O O O Hf Hf O O O O O O O O Hf Hf O O O O O O O Tc Ti O Ti O O O O O O Ti O Ti O O Ti Ti Tc O O", "tags": "101101010100101010011001100100000010100100011100110111110010110101011110122222222111122111122121111111221112212121212212111211212211122212122222111111111111111111111111111", "positions_angstrom": [[5.578, 10.4, 11.819], [0.029, 0.477, 6.352], [5.056, 2.684, 12.466], [1.324, 1.034, 9.964], [0.359, 4.674, 5.713], [9.328, 2.479, 11.114], [9.82, 3.483, 7.735], [8.801, 1.087, 11.788], [0.684, 6.24, 7.923], [6.942, 9.573, 11.891], [0.181, 1.954, 5.701], [3.672, 9.9, 8.004], [0.261, 7.47, 10.08], [10.15, 7.222, 5.724], [4.469, 3.93, 9.664], [7.643, 7.976, 5.802], [10.34, 6.114, 9.264], [6.54, 6.491, 7.6], [8.519, 3.264, 5.432], [4.974, 10.336, 10.295], [1.334, 8.278, 12.299], [5.299, 6.483, 8.612], [2.772, 0.63, 7.403], [3.581, 2.145, 12.93], [8.443, 10.003, 11.526], [7.267, 3.893, 7.654], [9.726, 9.904, 8.873], [1.881, 4.87, 10.91], [4.418, 3.445, 8.103], [9.18, 8.419, 6.228], [9.658, 9.838, 5.553], [4.358, 3.107, 6.533], [4.987, 6.878, 5.521], [2.139, 1.494, 8.631], [10.443, 4.745, 12.907], [1.559, 10.446, 6.56], [4.366, 9.885, 12.768], [0.732, 6.16, 6.292], [6.57, 6.749, 6.012], [5.177, 7.978, 9.231], [3.713, 6.039, 6.184], [9.44, 8.628, 7.847], [3.912, 6.239, 7.788], [5.132, 3.136, 10.899], [4.171, 9.232, 9.409], [2.496, 6.353, 10.935], [8.556, 4.02, 8.609], [9.779, 0.637, 7.797], [6.005, 1.368, 12.374], [10.058, 6.32, 12.763], [2.232, 6.563, 5.791], [0.258, 2.15, 10.424], [5.326, 5.319, 9.71], [9.337, 8.91, 12.3], [8.381, 3.11, 9.946], [10.401, 7.932, 13.028], [7.074, 5.351, 5.361], [8.817, 5.601, 8.932], [1.469, 4.441, 12.43], [9.993, 3.36, 6.124], [0.447, 4.899, 10.152], [2.259, 0.686, 11.199], [3.708, 4.437, 5.836], [0.598, 10.092, 9.68], [3.584, 1.677, 6.444], [5.843, 3.454, 16.6], [7.146, 3.866, 6.03], [2.908, 3.959, 10.114], [2.811, 8.717, 10.119], [8.52, 9.872, 9.908], [1.728, 7.772, 10.81], [5.812, 2.971, 5.799], [1.772, 2.757, 20.69], [1.721, 6.537, 24.418], [8.724, 6.536, 24.411], [5.224, 10.418, 22.94], [6.973, 2.582, 24.041], [8.724, -0.08, 22.942], [6.973, 4.053, 22.648], [10.476, 6.581, 22.455], [10.473, 2.582, 24.047], [5.01, 7.92, 20.055], [5.404, 9.359, 18.581], [8.628, 0.169, 20.76], [1.614, 9.379, 19.063], [6.975, 6.58, 22.455], [10.474, 4.053, 22.657], [5.352, 4.109, 19.208], [6.973, 5.385, 18.92], [2.288, 2.107, 18.4], [8.813, 9.359, 19.136], [8.724, 5.168, 22.938], [8.72, 3.73, 24.468], [1.716, 5.433, 20.771], [1.724, 5.17, 22.943], [8.729, 4.163, 19.267], [5.212, 5.498, 20.785], [10.437, 5.382, 18.974], [1.591, 4.068, 19.179], [3.529, 1.424, 20.304], [1.334, 4.387, 16.928], [7.125, 8.262, 18.796], [3.47, 1.333, 22.458], [3.472, 9.306, 22.657], [10.518, 1.582, 20.36], [1.772, 0.196, 20.752], [7.079, 2.846, 18.777], [1.722, -0.08, 22.944], [6.975, 1.33, 22.458], [6.928, 6.873, 20.307], [3.47, 6.584, 22.46], [6.97, 0.328, 18.638], [5.224, 5.168, 22.939], [10.62, 2.081, 16.075], [5.225, 6.535, 24.413], [8.857, 9.52, 16.899], [10.472, 9.304, 22.652], [5.224, 3.727, 24.466], [5.281, 0.21, 20.737], [6.974, 9.302, 22.651], [6.961, 1.514, 20.415], [10.472, 0.155, 18.962], [8.691, 5.464, 20.823], [1.723, 1.287, 24.418], [3.444, 2.414, 15.867], [10.487, 6.842, 20.358], [3.473, 2.582, 24.044], [10.361, 2.928, 18.806], [8.722, 8.978, 24.468], [1.72, 8.98, 24.469], [2.724, 8.006, 15.399], [2.78, 7.476, 18.306], [3.396, 6.677, 20.249], [3.472, 7.832, 24.045], [5.224, 8.977, 24.467], [1.724, 3.73, 24.471], [5.072, 8.07, 17.054], [8.724, 1.287, 24.417], [8.747, 7.955, 20.628], [5.223, 1.285, 24.412], [3.474, 4.054, 22.654], [10.473, 1.333, 22.461], [6.974, 7.83, 24.041], [10.472, 7.831, 24.041], [10.448, 8.163, 18.761], [1.788, 7.979, 20.574], [3.512, 10.296, 18.895], [1.873, 10.544, 14.25], [1.846, 10.129, 16.968], [4.64, 2.136, 18.464], [10.415, 4.446, 14.539], [10.446, 3.732, 16.176], [6.177, 1.725, 17.358], [8.715, 2.718, 20.689], [2.922, 0.482, 12.852], [9.461, 3.634, 12.267], [5.231, 2.809, 20.718], [10.534, 8.256, 14.598], [8.968, 4.168, 16.916], [3.985, 5.422, 15.94], [5.386, 3.725, 13.656], [1.462, 9.237, 15.387], [3.5, 4.92, 18.902], [4.574, 3.807, 15.391], [7.184, 9.468, 14.644], [5.07, 0.329, 16.884], [3.224, 1.161, 17.215], [3.653, 7.112, 16.707], [8.314, 10.38, 15.489], [9.592, 0.286, 14.454], [7.584, 1.403, 16.002]]}, "run_times": ["melt and quench of 2 cells with the learned potential PET-MAD, 64 runs (171 atoms): 2,274 to 5,690 s each on 4 vCPUs (AMD EPYC, Intel Xeon).", "r²SCAN relaxation, 128 runs (171 atoms): 137 to 883 s each on 16 vCPUs (AMD EPYC, Intel Xeon).", "HSE06 single point, 3 runs (171 atoms): 1,009 to 1,162 s each on 16 vCPUs (AMD EPYC)."]}